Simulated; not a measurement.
{"formula": "HgBeSe2", "space_group": "P-4m2", "property": "dielectric response", "method": {"name": "r²SCAN perturbation theory, at 0 K", "program": "dft", "known_error": "In our tests against measurements, in r²SCAN, electronic permittivities of main-group and closed-shell compounds were typically 4% too high (65 crystals), and static ones under 20 were 4% off (85, mostly measured at room temperature)."}, "notes": ["In our tests on crystals that have gaps under 1.5 eV and no Pb or Bi, the electronic permittivity was up to 40% off.", "The indices and the reflectance, at normal incidence, hold well below the gap and above the vibrations, and the polarisability is by Clausius and Mossotti's relation. A single permittivity is a mean over directions, and the single index and the reflectance follow from the mean electronic permittivity. The principal indices are listed lowest first, and the birefringence is their spread.", "Tensors have x along a and y in the plane of a and b, and a Born tensor is that of the atom at its site's listed position, with a row for each direction of the field.", "The listed frequencies are harmonic, at Γ and transverse, with each degenerate set given once. Stability away from Γ wasn't calculated.", "The static permittivity is for a cell that keeps its shape, so it leaves out any part from a piezoelectric strain.", "The values leave out spin–orbit coupling."], "caution": "Some of these results are doubtful; see the notes after them.", "structure": {"cell": {"a": 3.915, "c": 5.918}, "sites": [["Hg", "1a", 0, 0, 0], ["Be", "1c", 0.5, 0.5, 0.5], ["Se", "2g", 0, 0.5, 0.3015]], "relaxed_in": "r²SCAN", "starting_structure": "a calculated one from the Open Quantum Materials Database"}, "values": {"static_permittivity": 17.2, "electronic_permittivity": 8.15, "ionic_permittivity": 9.09, "refractive_index": 2.86, "principal_refractive_indices": [2.831, 2.831, 2.903], "birefringence": 0.072, "reflectance_below_the_gap": 0.232, "electronic_polarisability_Å3_per_formula_unit": 15.3, "static_permittivity_tensor": [[19.9, 0, 0], [0, 19.9, 0], [0, 0, 11.8]], "electronic_permittivity_tensor": [[8.01, 0, 0], [0, 8.01, 0], [0, 0, 8.43]], "born_charges_e": [{"site": "Hg", "mean": 2.71, "tensor": [[2.66, 0, 0], [0, 2.66, 0], [0, 0, 2.82]]}, {"site": "Be", "mean": 1.78, "tensor": [[1.88, 0, 0], [0, 1.88, 0], [0, 0, 1.57]]}, {"site": "Se", "mean": -2.25, "tensor": [[-2.38, 0, 0], [0, -2.16, 0], [0, 0, -2.2]]}], "infrared_active_frequencies_cm-1": [44, 152, 162, 397, 481], "permittivity_that_each_adds": [6.25, 0.88, 0.61, 1.1, 0.25], "other_optical_frequencies_cm-1": [195], "highest_polar_longitudinal_frequency_cm-1": 503}, "ground_state": {"method": "r²SCAN", "program": "dft", "energy_above_hull_meV_per_atom": 78, "magnetic_order": "none"}, "notes_on_the_results": {"notes": ["The least direct gap is only 0.97 eV in r²SCAN, whose gaps are usually too narrow, so the electronic permittivity and the figures that grow with it may be too large. In our tests r²SCAN's ε∞ was 7% above measurement in GaAs, but 29% in Cu₂O, whose band edge has d states.", "Of the 9.09 that the ions add to the mean permittivity, 6.25 comes from the vibration at 44 cm⁻¹ (kinetic energy 57% Se and 36% Hg), 1.10 from that at 397 cm⁻¹ (90% Be) and 0.88 from that at 152 cm⁻¹ (54% Se and 45% Hg). The polar vibrations' mean frequency, weighted by what each adds and taken over inverse squares, is 53 cm⁻¹.", "The lowest optical vibration's kinetic energy is 57% Se and 36% Hg, and the highest one's 96% Be.", "The remaining notes are on the crystal's structure and ground state.", "Without spin–orbit coupling, a narrow gap in r²SCAN of a compound of Sb, Te, Hg or Tl can be too wide as well as too narrow."]}, "run_times": {"this_property": ["r²SCAN DFPT Γ-point phonons, permittivity and Born charges with their ground state (4 atoms, 256 k-points, 1,372-point k-mesh for the density and further k-points of its own for the field's response): 3.2 min on 4 vCPUs (Intel Xeon).", "r²SCAN DFPT Γ-point phonons with their ground state (4 atoms, 972 k-points): 24 s on 16 vCPUs (Intel Xeon).", "Together these used 19 vCPU-minutes."]}}